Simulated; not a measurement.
{"series": "A free film of polar orthorhombic (Pca2₁) HfO2 with (001) faces, 6 layers of cations thick, at its crystal's own lattice, with n × (OH⁻ added on the polarisation's positive face and H⁺ added on its negative one) in the cell", "what_changes": "the number n", "about": "These values are gathered from the members' own records, and the series may have further members that aren't given here. A pair of members is compared in the methods that have both. The methods disagree on it if two put it in opposite orders, each by more than any stated margin, and it's otherwise too close to tell if one is within that margin. Signs are counted likewise. A percentage is null where the mean size is within the margin. Agreement between methods doesn't show that they're right.", "quantities": [{"quantity": "the film's energy over the compound's usual crystal, against free H2O at 0 K, in meV per cation", "methods_and_checks": ["Single points, in VASP unless another code is named, on r²SCAN+rVV10 structures that the learned potential PET-MAD searched, at 0 K with static nuclei. One-shot HSE06 is HSE06's energy and levels on r²SCAN+rVV10's orbitals, without self-consistency. It hasn't been checked against measurements. A search with twice the effort, from another seed, found a lower form, by over 0.02 J/m², in 3 of 34 films with an ending or moved ions that keep their phase. The largest gain was 0.09 J/m², or 8% of their mean surface energy. The records give the forms so found, but a film with no such start may have missed as much."], "members": [{"member": "n = 1", "r²SCAN+rVV10": 471.3, "r²SCAN": 433.5, "PBEsol": 404.6, "LDA": 421.1, "one-shot HSE06": 421.2, "HSE06": 420.5}, {"member": "n = 2", "note": "It has left its phase, as it was cut, and its middle fits the monoclinic (P2₁/c) crystal.", "r²SCAN+rVV10": 178.0, "r²SCAN": 141.0, "PBEsol": 129.4, "LDA": 118.2, "one-shot HSE06": 140.2, "HSE06": 139.3}], "agreement": {"margin": 3.0, "all methods": {"on_each_member's_sign": {"agree": 2, "disagree": 0}, "on_each_pair's_order": {"agree": 1, "disagree": 0}}, "r²SCAN against r²SCAN+rVV10": {"on_each_member's_sign": {"agree": 2, "disagree": 0}, "on_each_pair's_order": {"agree": 1, "disagree": 0}, "mean_difference": -37.4, "mean_absolute_difference_as_percent_of_the_mean_size": 11.5, "mean_absolute_difference_in_changes_between_members_as_percent_of_their_mean_size": 0.3}, "PBEsol against r²SCAN+rVV10": {"on_each_member's_sign": {"agree": 2, "disagree": 0}, "on_each_pair's_order": {"agree": 1, "disagree": 0}, "mean_difference": -57.6, "mean_absolute_difference_as_percent_of_the_mean_size": 17.8, "mean_absolute_difference_in_changes_between_members_as_percent_of_their_mean_size": 6.2}, "LDA against r²SCAN+rVV10": {"on_each_member's_sign": {"agree": 2, "disagree": 0}, "on_each_pair's_order": {"agree": 1, "disagree": 0}, "mean_difference": -55.0, "mean_absolute_difference_as_percent_of_the_mean_size": 16.9, "mean_absolute_difference_in_changes_between_members_as_percent_of_their_mean_size": 3.3}, "one-shot HSE06 against r²SCAN+rVV10": {"on_each_member's_sign": {"agree": 2, "disagree": 0}, "on_each_pair's_order": {"agree": 1, "disagree": 0}, "mean_difference": -44.0, "mean_absolute_difference_as_percent_of_the_mean_size": 13.5, "mean_absolute_difference_in_changes_between_members_as_percent_of_their_mean_size": 4.2}, "HSE06 against r²SCAN+rVV10": {"on_each_member's_sign": {"agree": 2, "disagree": 0}, "on_each_pair's_order": {"agree": 1, "disagree": 0}, "mean_difference": -44.8, "mean_absolute_difference_as_percent_of_the_mean_size": 13.8, "mean_absolute_difference_in_changes_between_members_as_percent_of_their_mean_size": 4.1}}}, {"quantity": "the film's gap, in eV", "methods_and_checks": ["Single points, in VASP unless another code is named, on r²SCAN+rVV10 structures that the learned potential PET-MAD searched, at 0 K with static nuclei. One-shot HSE06 is HSE06's energy and levels on r²SCAN+rVV10's orbitals, without self-consistency. The crystals' ionisation energies in HSE06, one-shot or self-consistent, against 9 from photoemission on oxides and GaN: 7% off on average (our mark is 10%), and 3 are too large in size; the changes between them are 71% off (mark 50%), and 24 of 27 go the right way. This missed our marks. A search with twice the effort, from another seed, found a lower form, by over 0.02 J/m², in 3 of 34 films with an ending or moved ions that keep their phase. The largest gain was 0.09 J/m², or 8% of their mean surface energy. The records give the forms so found, but a film with no such start may have missed as much. With hydrogen on the faces, the levels depend on which of several nearly tied arrangements is lowest. In 33 of our first 94 watered films with several forms, those within 0.1 eV of each other differed by over 0.5 eV in the vacuum's step, and by up to 1.9 eV, or 30% of an ionisation energy. One-shot gaps are wider than self-consistent ones by 10% in TiO2, 32% in CeO2, and within 5% of them in our other compounds that had both."], "members": [{"member": "n = 1", "r²SCAN+rVV10": 3.98, "one-shot HSE06": 5.14, "HSE06": 5.02}, {"member": "n = 2", "note": "It has left its phase, as it was cut, and its middle fits the monoclinic (P2₁/c) crystal.", "r²SCAN+rVV10": 4.54, "one-shot HSE06": 5.76, "HSE06": 5.64}], "agreement": {"margin": 0.05, "all methods": {"on_each_member's_sign": {"agree": 2, "disagree": 0}, "on_each_pair's_order": {"agree": 1, "disagree": 0}}, "one-shot HSE06 against r²SCAN+rVV10": {"on_each_member's_sign": {"agree": 2, "disagree": 0}, "on_each_pair's_order": {"agree": 1, "disagree": 0}, "mean_difference": 1.19, "mean_absolute_difference_as_percent_of_the_mean_size": 27.9, "mean_absolute_difference_in_changes_between_members_as_percent_of_their_mean_size": 10.7}, "HSE06 against r²SCAN+rVV10": {"on_each_member's_sign": {"agree": 2, "disagree": 0}, "on_each_pair's_order": {"agree": 1, "disagree": 0}, "mean_difference": 1.07, "mean_absolute_difference_as_percent_of_the_mean_size": 25.1, "mean_absolute_difference_in_changes_between_members_as_percent_of_their_mean_size": 10.7}}}, {"quantity": "the vacuum's level beside the polarisation's negative face, over that beside its positive one, in eV", "methods_and_checks": ["Single points, in VASP unless another code is named, on r²SCAN+rVV10 structures that the learned potential PET-MAD searched, at 0 K with static nuclei. One-shot HSE06 is HSE06's energy and levels on r²SCAN+rVV10's orbitals, without self-consistency. It hasn't been checked against measurements. A search with twice the effort, from another seed, found a lower form, by over 0.02 J/m², in 3 of 34 films with an ending or moved ions that keep their phase. The largest gain was 0.09 J/m², or 8% of their mean surface energy. The records give the forms so found, but a film with no such start may have missed as much. With hydrogen on the faces, the levels depend on which of several nearly tied arrangements is lowest. In 33 of our first 94 watered films with several forms, those within 0.1 eV of each other differed by over 0.5 eV in the vacuum's step, and by up to 1.9 eV, or 30% of an ionisation energy."], "members": [{"member": "n = 1", "r²SCAN+rVV10": -0.09, "r²SCAN": -0.09, "PBEsol": -0.11, "LDA": -0.11}, {"member": "n = 2", "note": "It has left its phase, as it was cut, and its middle fits the monoclinic (P2₁/c) crystal.", "r²SCAN+rVV10": 0.0, "r²SCAN": 0.0, "PBEsol": 0.0, "LDA": 0.0}], "agreement": {"margin": 0.05, "all methods": {"on_each_member's_sign": {"agree": 1, "disagree": 0, "too_close_to_tell": 1}, "on_each_pair's_order": {"agree": 1, "disagree": 0}}, "r²SCAN against r²SCAN+rVV10": {"on_each_member's_sign": {"agree": 1, "disagree": 0, "too_close_to_tell": 1}, "on_each_pair's_order": {"agree": 1, "disagree": 0}, "mean_difference": 0.0, "mean_absolute_difference_as_percent_of_the_mean_size": null, "mean_absolute_difference_in_changes_between_members_as_percent_of_their_mean_size": 0.0}, "PBEsol against r²SCAN+rVV10": {"on_each_member's_sign": {"agree": 1, "disagree": 0, "too_close_to_tell": 1}, "on_each_pair's_order": {"agree": 1, "disagree": 0}, "mean_difference": -0.01, "mean_absolute_difference_as_percent_of_the_mean_size": null, "mean_absolute_difference_in_changes_between_members_as_percent_of_their_mean_size": 22.2}, "LDA against r²SCAN+rVV10": {"on_each_member's_sign": {"agree": 1, "disagree": 0, "too_close_to_tell": 1}, "on_each_pair's_order": {"agree": 1, "disagree": 0}, "mean_difference": -0.01, "mean_absolute_difference_as_percent_of_the_mean_size": null, "mean_absolute_difference_in_changes_between_members_as_percent_of_their_mean_size": 22.2}}}]}